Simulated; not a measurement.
{"material": "amorphous Sc₀.₇Nb₀.₃O₁.₈ on GaN", "family": "amorphous insulators on GaN and silicon carbide", "design": {"channel": "GaN", "host": "Sc", "guest": "Nb", "share": 0.3, "nitrogen": 0}, "what": "one periodic stack of amorphous Sc₀.₇Nb₀.₃O₁.₈ and GaN(0001), with two interfaces", "formula": "Ga120Nb12Sc28H18N120O81", "method": "Quenched from the melt with the learned potential PET-MAD, and partly relaxed in r²SCAN with the channel's inner planes held. The barriers use this stack's line-up, HSE06 edges for the channel, and dielectric-dependent PBE0 edges for the vibrating glass. The channel is two mirrored halves, whose backs are capped with hydrogen and face each other across a gap.", "check_against_measurements": {"summary": "Barriers for holes were compared with 18 photoemission values from three groups, mostly of simple oxides on GaN. A change of insulator within one group's values was 0.63 eV off, against 1.03 eV for predicting no change, but among the metal oxides alone it was hardly better than predicting no change. Barriers for electrons failed the same check (1.6 eV off, no better than no change), and oxynitrides, the interface's own dipole and the other properties are unchecked.", "properties": {"barrier for holes": {"bar": "missed, with an error in a change of 0.63 eV, where 0.5 was allowed and predicting no change gives 1.03", "least_change_taken_as_resolved": "0.65 eV"}}, "failed": {"barrier for electrons": "an error in a change of 1.63 eV, against a bar of 0.50 and 1.60 for predicting no change"}}, "known_limit": "Against 12 measured cases on GaN and SiC, ten of this method's conduction edges were within about 0.8 eV, as often high as low. MgO's was about 3 eV too low, and that of an oxide of Al and Ti 1.5 eV too high. So a change in the barrier for electrons between insulators was no better than predicting none.", "caveats": ["By our own rule, a cell is partly crystallised if its cations' strongest Bragg peak is over half a perfect crystal's. Glassy ones have 0.15 to 0.4 of it, and some lie between.", "The hybrid's gaps of these glasses can miss those of real films by about 2 eV either way. Silica's is 9.9 eV against a measured 8.9 (Afanas'ev and Stesmans, 2000), and MgO's barriers on GaN are 2.3 eV for holes and 0.1 for electrons, against a measured 1.2 and 2.8 (Supardan and colleagues, 2019)."], "quench_ps": 13.8, "partly_crystallised": false, "strongest_bragg_peak_of_the_cations": 0.357, "barriers_ev": {"electrons": 0.954, "holes": 1.338}, "r2scan_gap_at_one_k_point_ev": 1.969, "largest_force_left_ev_angstrom": 0.123, "structure_from_learned_potential": {"lattice_angstrom": [[9.567, 5.524, 0.0], [-9.567, 5.524, 0.0], [0.0, 0.0, 46.526]], "sites_fractional": [["Ga", 0.0046, 0.5014, 0.6036], ["Ga", 0.1684, 0.8331, 0.6045], ["Ga", 0.9987, 0.9998, 0.6001], ["Ga", 0.1686, 0.3329, 0.6021], ["Ga", 0.3326, 0.6648, 0.6041], ["Ga", 0.3324, 0.1669, 0.6024], ["Ga", 0.5026, 0.5052, 0.605], ["Ga", 0.6704, 0.8385, 0.6026], ["Ga", 0.5024, 0.0007, 0.6036], ["Ga", 0.6642, 0.3327, 0.6051], ["Ga", 0.8343, 0.668, 0.6029], ["Ga", 0.8343, 0.1701, 0.6051], ["N", 0.1675, 0.6679, 0.5893], ["N", 0.3346, 0.0003, 0.59], ["N", 0.1679, 0.1672, 0.5883], ["N", 0.3343, 0.5001, 0.5895], ["N", 0.4993, 0.8324, 0.5899], ["N", 0.5002, 0.3358, 0.5904], ["N", 0.6693, 0.6707, 0.5888], ["N", 0.8351, 0.0059, 0.5887], ["N", 0.6668, 0.1684, 0.5897], ["N", 0.8335, 0.4983, 0.5906], ["N", 0.0033, 0.8343, 0.5892], ["N", 0.0015, 0.333, 0.5896], ["Ga", 0.1668, 0.6668, 0.5476], ["Ga", 0.3334, 0.9996, 0.5477], ["Ga", 0.1674, 0.1673, 0.5467], ["Ga", 0.334, 0.5004, 0.5476], ["Ga", 0.4996, 0.833, 0.5477], ["Ga", 0.5007, 0.3343, 0.548], ["Ga", 0.6668, 0.6671, 0.5474], ["Ga", 0.833, 0.0012, 0.5471], ["Ga", 0.6669, 0.1671, 0.5479], ["Ga", 0.8332, 0.4993, 0.5481], ["Ga", 0.0007, 0.8328, 0.5473], ["Ga", 0.9997, 0.3328, 0.5476], ["N", 0.0, 0.5, 0.5335], ["N", 0.1667, 0.8333, 0.5335], ["N", 0.0, 0.0, 0.5335], ["N", 0.1667, 0.3333, 0.5335], ["N", 0.3333, 0.6667, 0.5335], ["N", 0.3333, 0.1667, 0.5335], ["N", 0.5, 0.5, 0.5335], ["N", 0.6667, 0.8333, 0.5335], ["N", 0.5, 0.0, 0.5335], ["N", 0.6667, 0.3333, 0.5335], ["N", 0.8333, 0.6667, 0.5335], ["N", 0.8333, 0.1667, 0.5335], ["Ga", 0.0, 0.5, 0.4914], ["Ga", 0.1667, 0.8333, 0.4914], ["Ga", 0.0, 0.0, 0.4914], ["Ga", 0.1667, 0.3333, 0.4914], ["Ga", 0.3333, 0.6667, 0.4914], ["Ga", 0.3333, 0.1667, 0.4914], ["Ga", 0.5, 0.5, 0.4914], ["Ga", 0.6667, 0.8333, 0.4914], ["Ga", 0.5, 0.0, 0.4914], ["Ga", 0.6667, 0.3333, 0.4914], ["Ga", 0.8333, 0.6667, 0.4914], ["Ga", 0.8333, 0.1667, 0.4914], ["N", 0.1667, 0.6667, 0.4776], ["N", 0.3333, 1.0, 0.4776], ["N", 0.1667, 0.1667, 0.4776], ["N", 0.3333, 0.5, 0.4776], ["N", 0.5, 0.8333, 0.4776], ["N", 0.5, 0.3333, 0.4776], ["N", 0.6667, 0.6667, 0.4776], ["N", 0.8333, 1.0, 0.4776], ["N", 0.6667, 0.1667, 0.4776], ["N", 0.8333, 0.5, 0.4776], ["N", 0.0, 0.8333, 0.4776], ["N", 1.0, 0.3333, 0.4776], ["Ga", 0.1667, 0.6667, 0.4356], ["Ga", 0.3333, 1.0, 0.4356], ["Ga", 0.1667, 0.1667, 0.4356], ["Ga", 0.3333, 0.5, 0.4356], ["Ga", 0.5, 0.8333, 0.4356], ["Ga", 0.5, 0.3333, 0.4356], ["Ga", 0.6667, 0.6667, 0.4356], ["Ga", 0.8333, 1.0, 0.4356], ["Ga", 0.6667, 0.1667, 0.4356], ["Ga", 0.8333, 0.5, 0.4356], ["Ga", 0.0, 0.8333, 0.4356], ["Ga", 1.0, 0.3333, 0.4356], ["N", 0.0, 0.5, 0.4218], ["N", 0.1667, 0.8333, 0.4218], ["N", 0.0, 0.0, 0.4218], ["N", 0.1667, 0.3333, 0.4218], ["N", 0.3333, 0.6667, 0.4218], ["N", 0.3333, 0.1667, 0.4218], ["N", 0.5, 0.5, 0.4218], ["N", 0.6667, 0.8333, 0.4218], ["N", 0.5, 0.0, 0.4218], ["N", 0.6667, 0.3333, 0.4218], ["N", 0.8333, 0.6667, 0.4218], ["N", 0.8333, 0.1667, 0.4218], ["Ga", 0.0, 0.5, 0.3798], ["Ga", 0.1667, 0.8333, 0.3798], ["Ga", 0.0, 0.0, 0.3798], ["Ga", 0.1667, 0.3333, 0.3798], ["Ga", 0.3333, 0.6667, 0.3798], ["Ga", 0.3333, 0.1667, 0.3798], ["Ga", 0.5, 0.5, 0.3798], ["Ga", 0.6667, 0.8333, 0.3798], ["Ga", 0.5, 0.0, 0.3798], ["Ga", 0.6667, 0.3333, 0.3798], ["Ga", 0.8333, 0.6667, 0.3798], ["Ga", 0.8333, 0.1667, 0.3798], ["N", 0.1667, 0.6667, 0.366], ["N", 0.3333, 1.0, 0.366], ["N", 0.1667, 0.1667, 0.366], ["N", 0.3333, 0.5, 0.366], ["N", 0.5, 0.8333, 0.366], ["N", 0.5, 0.3333, 0.366], ["N", 0.6667, 0.6667, 0.366], ["N", 0.8333, 1.0, 0.366], ["N", 0.6667, 0.1667, 0.366], ["N", 0.8333, 0.5, 0.366], ["N", 0.0, 0.8333, 0.366], ["N", 1.0, 0.3333, 0.366], ["H", 0.3333, 1.0, 0.3441], ["H", 0.1667, 0.1667, 0.3441], ["H", 0.3333, 0.5, 0.3441], ["H", 0.5, 0.8333, 0.3441], ["H", 0.6667, 0.6667, 0.3441], ["H", 0.6667, 0.1667, 0.3441], ["H", 0.8333, 0.5, 0.3441], ["H", 0.0, 0.8333, 0.3441], ["H", 1.0, 0.3333, 0.3441], ["Ga", 0.9991, 0.5028, 0.0009], ["Ga", 0.1637, 0.8309, 0.9987], ["Ga", 0.9983, 0.0025, 0.0003], ["Ga", 0.1652, 0.3365, 0.9986], ["Ga", 0.3305, 0.666, 0.9996], ["Ga", 0.3283, 0.1692, 0.9999], ["Ga", 0.5013, 0.5015, 0.0001], ["Ga", 0.6681, 0.8333, 0.0007], ["Ga", 0.4998, 0.0015, 0.0069], ["Ga", 0.6645, 0.3342, 0.0009], ["Ga", 0.833, 0.6664, 0.9985], ["Ga", 0.833, 0.1665, 0.0004], ["N", 0.1659, 0.6687, 0.0145], ["N", 0.3314, 0.0016, 0.013], ["N", 0.1631, 0.1692, 0.0139], ["N", 0.3337, 0.5, 0.0134], ["N", 0.4998, 0.8333, 0.0134], ["N", 0.4975, 0.3325, 0.0141], ["N", 0.6682, 0.6672, 0.014], ["N", 0.8318, 0.9988, 0.0147], ["N", 0.6658, 0.1688, 0.0146], ["N", 0.8311, 0.501, 0.0139], ["N", 0.9972, 0.8338, 0.0133], ["N", 0.9988, 0.3349, 0.0137], ["Ga", 0.1665, 0.6671, 0.0558], ["Ga", 0.331, 0.0, 0.0561], ["Ga", 0.1658, 0.1673, 0.0557], ["Ga", 0.3332, 0.4993, 0.0553], ["Ga", 0.5, 0.8314, 0.0564], ["Ga", 0.4997, 0.3335, 0.0558], ["Ga", 0.6675, 0.6664, 0.0557], ["Ga", 0.8336, 0.9997, 0.0561], ["Ga", 0.6684, 0.1686, 0.0568], ["Ga", 0.8335, 0.501, 0.0558], ["Ga", 0.9991, 0.833, 0.0552], ["Ga", 0.0006, 0.3338, 0.0556], ["N", 0.0, 0.5, 0.0696], ["N", 0.1667, 0.8333, 0.0696], ["N", 0.0, 0.0, 0.0696], ["N", 0.1667, 0.3333, 0.0696], ["N", 0.3333, 0.6667, 0.0696], ["N", 0.3333, 0.1667, 0.0696], ["N", 0.5, 0.5, 0.0696], ["N", 0.6667, 0.8333, 0.0696], ["N", 0.5, 0.0, 0.0696], ["N", 0.6667, 0.3333, 0.0696], ["N", 0.8333, 0.6667, 0.0696], ["N", 0.8333, 0.1667, 0.0696], ["Ga", 0.0, 0.5, 0.1116], ["Ga", 0.1667, 0.8333, 0.1116], ["Ga", 0.0, 0.0, 0.1116], ["Ga", 0.1667, 0.3333, 0.1116], ["Ga", 0.3333, 0.6667, 0.1116], ["Ga", 0.3333, 0.1667, 0.1116], ["Ga", 0.5, 0.5, 0.1116], ["Ga", 0.6667, 0.8333, 0.1116], ["Ga", 0.5, 0.0, 0.1116], ["Ga", 0.6667, 0.3333, 0.1116], ["Ga", 0.8333, 0.6667, 0.1116], ["Ga", 0.8333, 0.1667, 0.1116], ["N", 0.1667, 0.6667, 0.1254], ["N", 0.3333, 1.0, 0.1254], ["N", 0.1667, 0.1667, 0.1254], ["N", 0.3333, 0.5, 0.1254], ["N", 0.5, 0.8333, 0.1254], ["N", 0.5, 0.3333, 0.1254], ["N", 0.6667, 0.6667, 0.1254], ["N", 0.8333, 1.0, 0.1254], ["N", 0.6667, 0.1667, 0.1254], ["N", 0.8333, 0.5, 0.1254], ["N", 0.0, 0.8333, 0.1254], ["N", 1.0, 0.3333, 0.1254], ["Ga", 0.1667, 0.6667, 0.1675], ["Ga", 0.3333, 1.0, 0.1675], ["Ga", 0.1667, 0.1667, 0.1675], ["Ga", 0.3333, 0.5, 0.1675], ["Ga", 0.5, 0.8333, 0.1675], ["Ga", 0.5, 0.3333, 0.1675], ["Ga", 0.6667, 0.6667, 0.1675], ["Ga", 0.8333, 1.0, 0.1675], ["Ga", 0.6667, 0.1667, 0.1675], ["Ga", 0.8333, 0.5, 0.1675], ["Ga", 0.0, 0.8333, 0.1675], ["Ga", 1.0, 0.3333, 0.1675], ["N", 0.0, 0.5, 0.1812], ["N", 0.1667, 0.8333, 0.1812], ["N", 0.0, 0.0, 0.1812], ["N", 0.1667, 0.3333, 0.1812], ["N", 0.3333, 0.6667, 0.1812], ["N", 0.3333, 0.1667, 0.1812], ["N", 0.5, 0.5, 0.1812], ["N", 0.6667, 0.8333, 0.1812], ["N", 0.5, 0.0, 0.1812], ["N", 0.6667, 0.3333, 0.1812], ["N", 0.8333, 0.6667, 0.1812], ["N", 0.8333, 0.1667, 0.1812], ["Ga", 0.0, 0.5, 0.2233], ["Ga", 0.1667, 0.8333, 0.2233], ["Ga", 0.0, 0.0, 0.2233], ["Ga", 0.1667, 0.3333, 0.2233], ["Ga", 0.3333, 0.6667, 0.2233], ["Ga", 0.3333, 0.1667, 0.2233], ["Ga", 0.5, 0.5, 0.2233], ["Ga", 0.6667, 0.8333, 0.2233], ["Ga", 0.5, 0.0, 0.2233], ["Ga", 0.6667, 0.3333, 0.2233], ["Ga", 0.8333, 0.6667, 0.2233], ["Ga", 0.8333, 0.1667, 0.2233], ["N", 0.1667, 0.6667, 0.237], ["N", 0.3333, 1.0, 0.237], ["N", 0.1667, 0.1667, 0.237], ["N", 0.3333, 0.5, 0.237], ["N", 0.5, 0.8333, 0.237], ["N", 0.5, 0.3333, 0.237], ["N", 0.6667, 0.6667, 0.237], ["N", 0.8333, 1.0, 0.237], ["N", 0.6667, 0.1667, 0.237], ["N", 0.8333, 0.5, 0.237], ["N", 0.0, 0.8333, 0.237], ["N", 1.0, 0.3333, 0.237], ["H", 0.3333, 1.0, 0.259], ["H", 0.1667, 0.1667, 0.259], ["H", 0.3333, 0.5, 0.259], ["H", 0.5, 0.8333, 0.259], ["H", 0.6667, 0.6667, 0.259], ["H", 0.6667, 0.1667, 0.259], ["H", 0.8333, 0.5, 0.259], ["H", 0.0, 0.8333, 0.259], ["H", 1.0, 0.3333, 0.259], ["O", 0.0168, 0.0223, 0.6402], ["Sc", 0.7752, 0.6322, 0.72], ["O", 0.1357, 0.0197, 0.9091], ["O", 0.154, 0.1598, 0.8605], ["O", 0.9844, 0.3177, 0.8571], ["O", 0.3831, 0.2166, 0.6989], ["O", 0.8611, 0.2009, 0.8044], ["O", 0.0061, 0.3959, 0.6964], ["O", 0.887, 0.5635, 0.6924], ["O", 0.3162, 0.1603, 0.6431], ["O", 0.2526, 0.6419, 0.6982], ["O", 0.7176, 0.906, 0.7936], ["O", 0.941, 0.4754, 0.7998], ["Sc", 0.9871, 0.9907, 0.8776], ["O", 0.6411, 0.0505, 0.7556], ["Sc", 0.1649, 0.1944, 0.9354], ["O", 0.5214, 0.8066, 0.6848], ["O", 0.5027, 0.9991, 0.6439], ["Sc", 0.4413, 0.3804, 0.7226], ["O", 0.5243, 0.5418, 0.6429], ["O", 0.4644, 0.3293, 0.8601], ["Sc", 0.492, 0.3087, 0.9369], ["O", 0.6399, 0.4433, 0.7409], ["O", 0.3103, 0.6552, 0.9614], ["Sc", 0.0033, 0.7705, 0.6712], ["Sc", 0.3158, 0.1484, 0.8815], ["Sc", 0.4769, 0.1635, 0.6665], ["O", 0.9595, 0.8092, 0.858], ["O", 0.8406, 0.686, 0.642], ["O", 0.5199, 0.6392, 0.9094], ["O", 0.88, 0.3414, 0.7469], ["Nb", 0.1893, 0.1331, 0.7786], ["Nb", 0.5362, 0.0995, 0.7773], ["O", 0.3503, 0.0068, 0.8627], ["Nb", 0.3098, 0.6666, 0.8694], ["O", 0.4123, 0.9953, 0.6928], ["O", 0.4858, 0.7205, 0.7452], ["Sc", 0.7813, 0.4434, 0.7667], ["O", 0.2864, 0.0998, 0.8059], ["Nb", 0.1481, 0.149, 0.6638], ["O", 0.3194, 0.1972, 0.9612], ["Sc", 0.1596, 0.5208, 0.9403], ["O", 0.7338, 0.2021, 0.695], ["Nb", 0.8759, 0.0348, 0.811], ["O", 0.8369, 0.6601, 0.9568], ["O", 0.129, 0.7856, 0.7956], ["Sc", 0.8073, 0.003, 0.9367], ["Sc", 0.2726, 0.0028, 0.7172], ["O", 0.5845, 0.5995, 0.704], ["Sc", 0.0541, 0.5936, 0.7191], ["O", 0.109, 0.9867, 0.7491], ["Sc", 0.8045, 0.3194, 0.8295], ["O", 0.673, 0.8146, 0.9607], ["O", 0.6464, 0.6183, 0.8574], ["Sc", 0.1593, 0.327, 0.8414], ["O", 0.9715, 0.1447, 0.9075], ["O", 0.0321, 0.1719, 0.693], ["O", 0.9933, 0.9616, 0.7999], ["O", 0.0008, 0.0159, 0.9598], ["Nb", 0.8901, 0.2201, 0.7165], ["O", 0.1487, 0.8406, 0.9606], ["O", 0.856, 0.7995, 0.692], ["O", 0.1763, 0.3206, 0.6432], ["Sc", 0.8376, 0.373, 0.6659], ["Sc", 0.2812, 0.9277, 0.8244], ["O", 0.925, 0.6296, 0.7489], ["Nb", 0.4968, 0.4798, 0.8807], ["O", 0.8176, 0.1792, 0.6444], ["O", 0.5395, 0.5158, 0.9611], ["O", 0.1209, 0.998, 0.6897], ["O", 0.3944, 0.0805, 0.754], ["O", 0.804, 0.1299, 0.9632], ["Sc", 0.6769, 0.8881, 0.7503], ["O", 0.8843, 0.3662, 0.9113], ["O", 0.6638, 0.3361, 0.961], ["Sc", 0.9554, 0.9771, 0.7162], ["O", 0.1718, 0.8245, 0.6444], ["Sc", 0.0187, 0.8632, 0.9383], ["O", 0.6977, 0.8704, 0.6418], ["O", 0.2355, 0.7154, 0.8374], ["O", 0.1779, 0.4781, 0.8116], ["O", 0.9915, 0.508, 0.9611], ["Sc", 0.3255, 0.8173, 0.669], ["Nb", 0.8174, 0.6471, 0.8416], ["Sc", 0.6788, 0.698, 0.6613], ["O", 0.1462, 0.5655, 0.7599], ["O", 0.3079, 0.6514, 0.6433], ["O", 0.8301, 0.4949, 0.8516], ["Nb", 0.8589, 0.2198, 0.8891], ["O", 0.4587, 0.969, 0.8062], ["Nb", 0.4315, 0.65, 0.7085], ["O", 0.8528, 0.0127, 0.8503], ["Sc", 0.0183, 0.326, 0.7768], ["O", 0.702, 0.0556, 0.9072], ["O", 0.3488, 0.3271, 0.9097], ["Sc", 0.1761, 0.4786, 0.6662], ["Sc", 0.8219, 0.4709, 0.9383], ["O", 0.7036, 0.1904, 0.8627], ["O", 0.6524, 0.3192, 0.6458], ["O", 0.1546, 0.3454, 0.9583], ["Sc", 0.53, 0.0465, 0.8852], ["O", 0.8279, 0.8284, 0.9154], ["O", 0.4756, 0.1612, 0.9093], ["Sc", 0.9599, 0.7986, 0.7738], ["O", 0.1014, 0.2194, 0.8023], ["O", 0.4526, 0.8307, 0.8804], ["Nb", 0.6592, 0.6687, 0.9343], ["O", 0.6457, 0.4929, 0.9119], ["O", 0.7815, 0.006, 0.7114], ["Nb", 0.1304, 0.6108, 0.7972], ["O", 0.1884, 0.6022, 0.8994], ["O", 0.6582, 0.2801, 0.7955], ["O", 0.3166, 0.4502, 0.7029], ["O", 0.9759, 0.1676, 0.7494], ["O", 0.34, 0.5049, 0.8632], ["O", 0.3086, 0.2893, 0.7581], ["O", 0.1419, 0.7904, 0.7058], ["Sc", 0.6755, 0.009, 0.6671], ["O", 0.815, 0.6444, 0.8017], ["O", 0.8197, 0.8152, 0.7469], ["O", 0.0136, 0.4841, 0.6432]]}, "structure_after_r2scan": {"lattice_angstrom": [[9.567, 5.524, 0.0], [-9.567, 5.524, 0.0], [0.0, 0.0, 46.526]], "sites_fractional": [["Ga", 0.0049, 0.4995, 0.6033], ["Ga", 0.1684, 0.831, 0.6044], ["Ga", 0.0019, 0.0006, 0.601], ["Ga", 0.1697, 0.3305, 0.6025], ["Ga", 0.3331, 0.6627, 0.6032], ["Ga", 0.3333, 0.1651, 0.6013], ["Ga", 0.5031, 0.503, 0.6043], ["Ga", 0.6719, 0.837, 0.6021], ["Ga", 0.5033, 0.999, 0.603], ["Ga", 0.6648, 0.331, 0.6047], ["Ga", 0.8353, 0.6669, 0.6025], ["Ga", 0.8353, 0.1683, 0.6044], ["N", 0.1678, 0.6663, 0.5891], ["N", 0.335, 0.9976, 0.5897], ["N", 0.1692, 0.1667, 0.588], ["N", 0.3344, 0.4978, 0.5893], ["N", 0.5007, 0.8312, 0.5897], ["N", 0.5015, 0.3342, 0.5899], ["N", 0.6702, 0.6693, 0.5887], ["N", 0.8374, 0.0045, 0.5888], ["N", 0.6677, 0.167, 0.5895], ["N", 0.8342, 0.4969, 0.5905], ["N", 0.0043, 0.8342, 0.5894], ["N", 0.0032, 0.3317, 0.5896], ["Ga", 0.1667, 0.6667, 0.5475], ["Ga", 0.3334, 0.999, 0.5476], ["Ga", 0.1671, 0.1673, 0.5466], ["Ga", 0.3337, 0.4998, 0.5475], ["Ga", 0.4998, 0.8329, 0.5476], ["Ga", 0.501, 0.3343, 0.5478], ["Ga", 0.6669, 0.667, 0.5473], ["Ga", 0.8337, 0.0011, 0.5472], ["Ga", 0.6669, 0.167, 0.5477], ["Ga", 0.8332, 0.4991, 0.548], ["Ga", 0.0009, 0.8332, 0.5474], ["Ga", 0.0002, 0.3328, 0.5476], ["N", 0.0, 0.5, 0.5335], ["N", 0.1667, 0.8333, 0.5335], ["N", 0.0, 0.0, 0.5335], ["N", 0.1667, 0.3333, 0.5335], ["N", 0.3333, 0.6667, 0.5335], ["N", 0.3333, 0.1667, 0.5335], ["N", 0.5, 0.5, 0.5335], ["N", 0.6667, 0.8333, 0.5335], ["N", 0.5, 0.0, 0.5335], ["N", 0.6667, 0.3333, 0.5335], ["N", 0.8333, 0.6667, 0.5335], ["N", 0.8333, 0.1667, 0.5335], ["Ga", 0.0, 0.5, 0.4914], ["Ga", 0.1667, 0.8333, 0.4914], ["Ga", 0.0, 0.0, 0.4914], ["Ga", 0.1667, 0.3333, 0.4914], ["Ga", 0.3333, 0.6667, 0.4914], ["Ga", 0.3333, 0.1667, 0.4914], ["Ga", 0.5, 0.5, 0.4914], ["Ga", 0.6667, 0.8333, 0.4914], ["Ga", 0.5, 0.0, 0.4914], ["Ga", 0.6667, 0.3333, 0.4914], ["Ga", 0.8333, 0.6667, 0.4914], ["Ga", 0.8333, 0.1667, 0.4914], ["N", 0.1667, 0.6667, 0.4776], ["N", 0.3333, 1.0, 0.4776], ["N", 0.1667, 0.1667, 0.4776], ["N", 0.3333, 0.5, 0.4776], ["N", 0.5, 0.8333, 0.4776], ["N", 0.5, 0.3333, 0.4776], ["N", 0.6667, 0.6667, 0.4776], ["N", 0.8333, 1.0, 0.4776], ["N", 0.6667, 0.1667, 0.4776], ["N", 0.8333, 0.5, 0.4776], ["N", 0.0, 0.8333, 0.4776], ["N", 1.0, 0.3333, 0.4776], ["Ga", 0.1667, 0.6667, 0.4356], ["Ga", 0.3333, 1.0, 0.4356], ["Ga", 0.1667, 0.1667, 0.4356], ["Ga", 0.3333, 0.5, 0.4356], ["Ga", 0.5, 0.8333, 0.4356], ["Ga", 0.5, 0.3333, 0.4356], ["Ga", 0.6667, 0.6667, 0.4356], ["Ga", 0.8333, 1.0, 0.4356], ["Ga", 0.6667, 0.1667, 0.4356], ["Ga", 0.8333, 0.5, 0.4356], ["Ga", 0.0, 0.8333, 0.4356], ["Ga", 1.0, 0.3333, 0.4356], ["N", 0.0, 0.5, 0.4218], ["N", 0.1667, 0.8333, 0.4218], ["N", 0.0, 0.0, 0.4218], ["N", 0.1667, 0.3333, 0.4218], ["N", 0.3333, 0.6667, 0.4218], ["N", 0.3333, 0.1667, 0.4218], ["N", 0.5, 0.5, 0.4218], ["N", 0.6667, 0.8333, 0.4218], ["N", 0.5, 0.0, 0.4218], ["N", 0.6667, 0.3333, 0.4218], ["N", 0.8333, 0.6667, 0.4218], ["N", 0.8333, 0.1667, 0.4218], ["Ga", 0.0, 0.5, 0.3798], ["Ga", 0.1667, 0.8333, 0.3798], ["Ga", 0.0, 0.0, 0.3798], ["Ga", 0.1667, 0.3333, 0.3798], ["Ga", 0.3333, 0.6667, 0.3798], ["Ga", 0.3333, 0.1667, 0.3798], ["Ga", 0.5, 0.5, 0.3798], ["Ga", 0.6667, 0.8333, 0.3798], ["Ga", 0.5, 0.0, 0.3798], ["Ga", 0.6667, 0.3333, 0.3798], ["Ga", 0.8333, 0.6667, 0.3798], ["Ga", 0.8333, 0.1667, 0.3798], ["N", 0.1667, 0.6667, 0.366], ["N", 0.3333, 1.0, 0.366], ["N", 0.1667, 0.1667, 0.366], ["N", 0.3333, 0.5, 0.366], ["N", 0.5, 0.8333, 0.366], ["N", 0.5, 0.3333, 0.366], ["N", 0.6667, 0.6667, 0.366], ["N", 0.8333, 1.0, 0.366], ["N", 0.6667, 0.1667, 0.366], ["N", 0.8333, 0.5, 0.366], ["N", 0.0, 0.8333, 0.366], ["N", 1.0, 0.3333, 0.366], ["H", 0.3333, 1.0, 0.3441], ["H", 0.1667, 0.1667, 0.3441], ["H", 0.3333, 0.5, 0.3441], ["H", 0.5, 0.8333, 0.3441], ["H", 0.6667, 0.6667, 0.3441], ["H", 0.6667, 0.1667, 0.3441], ["H", 0.8333, 0.5, 0.3441], ["H", 0.0, 0.8333, 0.3441], ["H", 1.0, 0.3333, 0.3441], ["Ga", 0.9978, 0.5019, 0.0006], ["Ga", 0.1627, 0.8306, 0.9982], ["Ga", 0.9968, 0.002, 0.0002], ["Ga", 0.164, 0.3362, 0.9984], ["Ga", 0.3289, 0.6652, 0.9992], ["Ga", 0.3272, 0.1687, 0.9998], ["Ga", 0.5001, 0.501, 0.9999], ["Ga", 0.6664, 0.8321, 0.0003], ["Ga", 0.4993, 0.0012, 0.0065], ["Ga", 0.663, 0.3331, 0.0007], ["Ga", 0.8317, 0.6658, 0.9983], ["Ga", 0.8316, 0.166, 0.0], ["N", 0.1646, 0.6681, 0.0142], ["N", 0.3305, 0.001, 0.0128], ["N", 0.1621, 0.1689, 0.0137], ["N", 0.3328, 0.4997, 0.0132], ["N", 0.4986, 0.8327, 0.0132], ["N", 0.4965, 0.3323, 0.0139], ["N", 0.6674, 0.6667, 0.0138], ["N", 0.8302, 0.9982, 0.0145], ["N", 0.6652, 0.1686, 0.0145], ["N", 0.8301, 0.5005, 0.0136], ["N", 0.9963, 0.8334, 0.013], ["N", 0.9977, 0.3344, 0.0135], ["Ga", 0.1663, 0.667, 0.0556], ["Ga", 0.3308, 1.0, 0.0559], ["Ga", 0.1656, 0.1674, 0.0556], ["Ga", 0.333, 0.4992, 0.0552], ["Ga", 0.4998, 0.8313, 0.0562], ["Ga", 0.4995, 0.3335, 0.0557], ["Ga", 0.6675, 0.6664, 0.0556], ["Ga", 0.8334, 0.9996, 0.0559], ["Ga", 0.6683, 0.1686, 0.0566], ["Ga", 0.8334, 0.501, 0.0556], ["Ga", 0.9988, 0.8329, 0.0551], ["Ga", 0.0004, 0.3337, 0.0554], ["N", 0.0, 0.5, 0.0696], ["N", 0.1667, 0.8333, 0.0696], ["N", 0.0, 0.0, 0.0696], ["N", 0.1667, 0.3333, 0.0696], ["N", 0.3333, 0.6667, 0.0696], ["N", 0.3333, 0.1667, 0.0696], ["N", 0.5, 0.5, 0.0696], ["N", 0.6667, 0.8333, 0.0696], ["N", 0.5, 0.0, 0.0696], ["N", 0.6667, 0.3333, 0.0696], ["N", 0.8333, 0.6667, 0.0696], ["N", 0.8333, 0.1667, 0.0696], ["Ga", 0.0, 0.5, 0.1116], ["Ga", 0.1667, 0.8333, 0.1116], ["Ga", 0.0, 0.0, 0.1116], ["Ga", 0.1667, 0.3333, 0.1116], ["Ga", 0.3333, 0.6667, 0.1116], ["Ga", 0.3333, 0.1667, 0.1116], ["Ga", 0.5, 0.5, 0.1116], ["Ga", 0.6667, 0.8333, 0.1116], ["Ga", 0.5, 0.0, 0.1116], ["Ga", 0.6667, 0.3333, 0.1116], ["Ga", 0.8333, 0.6667, 0.1116], ["Ga", 0.8333, 0.1667, 0.1116], ["N", 0.1667, 0.6667, 0.1254], ["N", 0.3333, 1.0, 0.1254], ["N", 0.1667, 0.1667, 0.1254], ["N", 0.3333, 0.5, 0.1254], ["N", 0.5, 0.8333, 0.1254], ["N", 0.5, 0.3333, 0.1254], ["N", 0.6667, 0.6667, 0.1254], ["N", 0.8333, 1.0, 0.1254], ["N", 0.6667, 0.1667, 0.1254], ["N", 0.8333, 0.5, 0.1254], ["N", 0.0, 0.8333, 0.1254], ["N", 1.0, 0.3333, 0.1254], ["Ga", 0.1667, 0.6667, 0.1675], ["Ga", 0.3333, 1.0, 0.1675], ["Ga", 0.1667, 0.1667, 0.1675], ["Ga", 0.3333, 0.5, 0.1675], ["Ga", 0.5, 0.8333, 0.1675], ["Ga", 0.5, 0.3333, 0.1675], ["Ga", 0.6667, 0.6667, 0.1675], ["Ga", 0.8333, 1.0, 0.1675], ["Ga", 0.6667, 0.1667, 0.1675], ["Ga", 0.8333, 0.5, 0.1675], ["Ga", 0.0, 0.8333, 0.1675], ["Ga", 1.0, 0.3333, 0.1675], ["N", 0.0, 0.5, 0.1812], ["N", 0.1667, 0.8333, 0.1812], ["N", 0.0, 0.0, 0.1812], ["N", 0.1667, 0.3333, 0.1812], ["N", 0.3333, 0.6667, 0.1812], ["N", 0.3333, 0.1667, 0.1812], ["N", 0.5, 0.5, 0.1812], ["N", 0.6667, 0.8333, 0.1812], ["N", 0.5, 0.0, 0.1812], ["N", 0.6667, 0.3333, 0.1812], ["N", 0.8333, 0.6667, 0.1812], ["N", 0.8333, 0.1667, 0.1812], ["Ga", 0.0, 0.5, 0.2233], ["Ga", 0.1667, 0.8333, 0.2233], ["Ga", 0.0, 0.0, 0.2233], ["Ga", 0.1667, 0.3333, 0.2233], ["Ga", 0.3333, 0.6667, 0.2233], ["Ga", 0.3333, 0.1667, 0.2233], ["Ga", 0.5, 0.5, 0.2233], ["Ga", 0.6667, 0.8333, 0.2233], ["Ga", 0.5, 0.0, 0.2233], ["Ga", 0.6667, 0.3333, 0.2233], ["Ga", 0.8333, 0.6667, 0.2233], ["Ga", 0.8333, 0.1667, 0.2233], ["N", 0.1667, 0.6667, 0.237], ["N", 0.3333, 1.0, 0.237], ["N", 0.1667, 0.1667, 0.237], ["N", 0.3333, 0.5, 0.237], ["N", 0.5, 0.8333, 0.237], ["N", 0.5, 0.3333, 0.237], ["N", 0.6667, 0.6667, 0.237], ["N", 0.8333, 1.0, 0.237], ["N", 0.6667, 0.1667, 0.237], ["N", 0.8333, 0.5, 0.237], ["N", 0.0, 0.8333, 0.237], ["N", 1.0, 0.3333, 0.237], ["H", 0.3333, 1.0, 0.259], ["H", 0.1667, 0.1667, 0.259], ["H", 0.3333, 0.5, 0.259], ["H", 0.5, 0.8333, 0.259], ["H", 0.6667, 0.6667, 0.259], ["H", 0.6667, 0.1667, 0.259], ["H", 0.8333, 0.5, 0.259], ["H", 0.0, 0.8333, 0.259], ["H", 1.0, 0.3333, 0.259], ["O", 0.0335, 0.0311, 0.6404], ["Sc", 0.7637, 0.6182, 0.7196], ["O", 0.1295, 0.0151, 0.9093], ["O", 0.1448, 0.1487, 0.8601], ["O", 0.9794, 0.3061, 0.8575], ["O", 0.3502, 0.2059, 0.695], ["O", 0.8532, 0.1938, 0.8044], ["O", 0.0078, 0.3907, 0.6957], ["O", 0.8807, 0.5509, 0.692], ["O", 0.3203, 0.1549, 0.6414], ["O", 0.2509, 0.641, 0.6971], ["O", 0.7124, 0.9023, 0.793], ["O", 0.9286, 0.4636, 0.7981], ["Sc", 0.9769, 0.982, 0.8782], ["O", 0.6289, 0.0419, 0.7547], ["Sc", 0.1595, 0.1897, 0.9355], ["O", 0.5201, 0.8007, 0.6843], ["O", 0.5034, 0.995, 0.6435], ["Sc", 0.4263, 0.3682, 0.7215], ["O", 0.5235, 0.5338, 0.6423], ["O", 0.4517, 0.3237, 0.8591], ["Sc", 0.4874, 0.3031, 0.9367], ["O", 0.6268, 0.4212, 0.738], ["O", 0.3097, 0.6543, 0.961], ["Sc", 0.9988, 0.7604, 0.6712], ["Sc", 0.307, 0.1408, 0.8815], ["Sc", 0.4733, 0.1568, 0.6655], ["O", 0.9582, 0.8049, 0.8584], ["O", 0.8392, 0.6818, 0.6415], ["O", 0.5139, 0.6353, 0.9091], ["O", 0.8821, 0.337, 0.7453], ["Nb", 0.1763, 0.1228, 0.7777], ["Nb", 0.5198, 0.0857, 0.7762], ["O", 0.347, 0.0048, 0.8617], ["Nb", 0.3024, 0.6597, 0.869], ["O", 0.4007, 0.9897, 0.6916], ["O", 0.4824, 0.7159, 0.7448], ["Sc", 0.7698, 0.4195, 0.7636], ["O", 0.28, 0.0894, 0.8035], ["Nb", 0.1641, 0.1526, 0.6656], ["O", 0.3152, 0.1921, 0.961], ["Sc", 0.1581, 0.5186, 0.9403], ["O", 0.7376, 0.1951, 0.6946], ["Nb", 0.869, 0.0285, 0.8112], ["O", 0.833, 0.6581, 0.9566], ["O", 0.1122, 0.7739, 0.796], ["Sc", 0.8012, 0.0006, 0.9367], ["Sc", 0.2559, 0.9863, 0.7164], ["O", 0.5741, 0.588, 0.7034], ["Sc", 0.0455, 0.5815, 0.7196], ["O", 0.0988, 0.976, 0.7482], ["Sc", 0.791, 0.3108, 0.8283], ["O", 0.668, 0.8122, 0.9604], ["O", 0.639, 0.6106, 0.858], ["Sc", 0.1549, 0.3189, 0.8416], ["O", 0.9646, 0.1402, 0.9076], ["O", 0.035, 0.1673, 0.6941], ["O", 0.9856, 0.9561, 0.7984], ["O", 0.9958, 0.0125, 0.9598], ["Nb", 0.895, 0.2117, 0.7155], ["O", 0.1452, 0.8374, 0.9601], ["O", 0.8467, 0.7842, 0.6916], ["O", 0.1803, 0.3173, 0.6436], ["Sc", 0.8369, 0.3666, 0.6659], ["Sc", 0.2667, 0.9176, 0.8243], ["O", 0.9077, 0.6138, 0.7489], ["Nb", 0.489, 0.4727, 0.8808], ["O", 0.8176, 0.1729, 0.6437], ["O", 0.5334, 0.5126, 0.9609], ["O", 0.1077, 0.9805, 0.6883], ["O", 0.3902, 0.079, 0.751], ["O", 0.8004, 0.1309, 0.9627], ["Sc", 0.6727, 0.883, 0.7499], ["O", 0.8753, 0.3643, 0.9104], ["O", 0.6599, 0.3339, 0.9609], ["Sc", 0.9478, 0.9622, 0.7152], ["O", 0.1702, 0.8172, 0.6443], ["Sc", 0.0125, 0.8594, 0.9386], ["O", 0.6976, 0.8642, 0.6414], ["O", 0.2257, 0.7061, 0.837], ["O", 0.1626, 0.4654, 0.8116], ["O", 0.989, 0.5049, 0.9608], ["Sc", 0.3295, 0.814, 0.6673], ["Nb", 0.8123, 0.6434, 0.8424], ["Sc", 0.6746, 0.6902, 0.661], ["O", 0.142, 0.5637, 0.7602], ["O", 0.3092, 0.6472, 0.6424], ["O", 0.8253, 0.4887, 0.85], ["Nb", 0.8521, 0.2162, 0.889], ["O", 0.4346, 0.9467, 0.8033], ["Nb", 0.4264, 0.6454, 0.7084], ["O", 0.8428, 0.9995, 0.8502], ["Sc", 0.0118, 0.3197, 0.7773], ["O", 0.6958, 0.0493, 0.9066], ["O", 0.3421, 0.3208, 0.9096], ["Sc", 0.1751, 0.4757, 0.6656], ["Sc", 0.8188, 0.4687, 0.9384], ["O", 0.6969, 0.1838, 0.8622], ["O", 0.6515, 0.3117, 0.6454], ["O", 0.1514, 0.3427, 0.9583], ["Sc", 0.5234, 0.0401, 0.885], ["O", 0.8218, 0.8247, 0.9151], ["O", 0.47, 0.1571, 0.9088], ["Sc", 0.9462, 0.7867, 0.7737], ["O", 0.0926, 0.2105, 0.8024], ["O", 0.4468, 0.8242, 0.879], ["Nb", 0.652, 0.6643, 0.9342], ["O", 0.6396, 0.4883, 0.9118], ["O", 0.7803, 0.9982, 0.7105], ["Nb", 0.1188, 0.6021, 0.7976], ["O", 0.1827, 0.5956, 0.8991], ["O", 0.6463, 0.2659, 0.7943], ["O", 0.3087, 0.445, 0.7025], ["O", 0.9678, 0.1572, 0.7501], ["O", 0.3338, 0.5001, 0.8626], ["O", 0.2931, 0.2781, 0.7564], ["O", 0.1272, 0.7779, 0.7077], ["Sc", 0.6788, 0.0043, 0.6666], ["O", 0.8052, 0.6495, 0.8031], ["O", 0.8095, 0.8034, 0.7459], ["O", 0.0121, 0.4793, 0.6428]]}, "definitions": "The barrier for holes is the channel's valence edge less the insulator's, and that for electrons is the insulator's conduction edge less the channel's. By our own rule, the glass's valence edge passes over one filled level for every 20 anions, which in oxides usually puts it 0.2 to 0.7 eV under the highest, and with nitrogen can put it further. Its conduction edge passes over up to as many empty levels that are spread over fewer than ten atoms.", "run_times": ["r²SCAN and HSE06 on the channel's crystal (4 atoms): 11 s on 16 vCPUs (Intel Xeon).", "melt, quench and vibrations of the glass with PET-MAD, 6 runs (101 atoms): 1,791 to 2,035 s each on 4 vCPUs (AMD EPYC).", "r²SCAN relaxation of the glass in the DFT code, 6 runs (101 atoms): 154 to 974 s each on 16 vCPUs (AMD EPYC, Intel Xeon).", "levels of the glass in the DFT code, once with HSE06 and twice with dielectric-dependent PBE0, 6 runs (101 atoms): 238 to 1,320 s each on 16 vCPUs (AMD EPYC, Intel Xeon).", "melt and quench of the insulator on the channel with PET-MAD, 10 runs (289 atoms): 1,295 to 3,880 s each on 16 vCPUs (AMD EPYC).", "r²SCAN relaxation of the stack in the DFT code, 10 runs (379 atoms): 426 to 874 s each on 16 vCPUs (AMD EPYC, Intel Xeon)."]}